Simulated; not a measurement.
{"formula": "Cu6Sn5", "space_group": "C2/c", "property": "Mössbauer parameters", "of": {"nucleus": "119Sn"}, "method": {"name": "r²SCAN", "program": "dft", "known_error": "In our tests its isomer shifts missed 27 measured ones by 0.12 mm/s on average, and its splittings were typically a quarter off, and too large for tin(II)."}, "notes": ["The parameters are for atoms at rest. The splitting has the sign of eQVzz, for the excited nucleus's tabulated quadrupole moment Q of −132 mb (Stone, IAEA, INDC(NDS)-0833, 2021). A site's number counts its element's sites in the structure's order.", "The isomer shift is against CaSnO₃ or SnO₂, from the density at the nucleus by a straight line that is fitted to measured shifts. How well it ranks similar crystals hasn't been tested.", "Spin–orbit coupling is left out, which can move the gradients at and beside Sn. In our tests it moved some heavy elements' by next to nothing, and Bi's in Bi₂Se₃ by over half.", "The remaining notes are on the crystal's structure and ground state.", "r²SCAN puts grey tin, the reference for Sn, about 0.1 eV per atom too far below white tin, the metal (against the real difference in Mehl et al., arXiv:2010.07168). So a metal's formation energy can be about 0.1 eV too high for each Sn atom, as our fit to measured intermetallics also finds, with a wide scatter. That changes its energy above the hull only where elemental Sn is a competing phase."], "values": {"sites": {"Sn1": {"isomer_shift_mm_per_s": 2.09, "quadrupole_splitting_mm_per_s": 1.1, "Vzz_1e21_V_per_m2": -12.9, "asymmetry": 0.39, "Vzz_axis": "along b (towards a neighbouring Cu)"}, "Sn2": {"isomer_shift_mm_per_s": 2.08, "quadrupole_splitting_mm_per_s": 1.01, "Vzz_1e21_V_per_m2": -12.0, "asymmetry": 0.31, "Vzz_axis": "towards a neighbouring Cu"}, "Sn3": {"isomer_shift_mm_per_s": 2.06, "quadrupole_splitting_mm_per_s": -0.23, "Vzz_1e21_V_per_m2": 2.61, "asymmetry": 0.56, "Vzz_axis": "at 73° to its shortest bond (to Cu)"}}, "mean_isomer_shift_mm_per_s": 2.07}, "structure": {"cell": {"a": 10.985, "b": 7.276, "c": 9.831, "beta": 98.58}, "sites": [["Cu", "4a", 0, 0, 0], ["Cu", "4e", 0, 0.1613, 0.25], ["Cu", "8f", 0.1013, 0.4749, 0.2034], ["Cu", "8f", 0.1938, 0.0047, 0.8914], ["Sn", "4e", 0, 0.801, 0.25], ["Sn", "8f", 0.1081, 0.3373, 0.4706], ["Sn", "8f", 0.2137, 0.1556, 0.1429]], "relaxed_in": "r²SCAN", "starting_structure": "a measured one from the Crystallography Open Database"}, "ground_state": {"method": "r²SCAN", "program": "dft", "energy_above_hull_meV_per_atom": 19, "magnetic_order": "none"}, "notes_on_the_results": {"notes": ["At Sn3, a coarser mesh of k-points changes the quadrupole splitting by 0.01 mm/s.", "By Löwdin's projections, Sn1's valence shell holds 1.59 s and 2.89 p electrons, of which the p orbital along the axis of Vzz holds 1.10 electrons, and the two across it 0.89 each on average; Sn2's valence shell holds 1.60 s and 2.90 p electrons, of which the p orbital along the axis of Vzz holds 1.10 electrons, and the two across it 0.90 each on average; Sn3's valence shell holds 1.61 s and 2.92 p electrons, of which the p orbital along the axis of Vzz holds 0.95 electrons, and the two across it 0.99 each on average. These counts move charge from anions to cations, so they compare only between sites with like neighbours, and to about 0.03 electron. They can explain a change of tens of percent in a gradient, but no smaller one. In a few test crystals an s electron was worth about +3.6 mm/s of shift, and a p electron −0.4."]}, "run_times": {"this_property": ["r²SCAN single point with electric field gradients, 2 runs (22 atoms): 42 s (256 k-points) and 66 s (540 k-points) on 16 vCPUs.", "r²SCAN single point (22 atoms, 256 k-points): 62 s on 16 vCPUs (AMD EPYC).", "Together these used 45 vCPU-minutes."]}}